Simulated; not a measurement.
{"formula": "CaNi6Al12", "space_group": "R-3m", "property": "plasma frequency and Fermi velocity", "method": {"name": "r²SCAN", "program": "The DFT code and BoltzTraP2 26.3.1", "known_error": "In our tests on 28 metals, its plasma frequencies missed the measured ones by 13% in the median and were mostly too high, most of all in the magnets Fe and FeSn, at 1.7 and 2.6 times the measured."}, "notes": ["BoltzTraP2 interpolated the bands from 4613 irreducible k-points. The sums over the Fermi surface are at 300 K, without spin–orbit coupling. The plasma frequency is Drude's, unscreened. All electrons are taken to have one mean free path λ, which isn't calculated. Correlations that make electrons heavier are left out."], "caution": "The crystal's structure or ground state is in some doubt; see the notes after the results.", "structure": {"cell": {"a": 10.92, "c": 8.291}, "sites": [["Ca", "3a", 0, 0, 0], ["Ni", "18h", 0.1406, 0.8594, 0.5864], ["Al", "18g", 0.3798, 0, 0.5], ["Al", "18h", 0.0876, 0.9124, 0.3293]], "relaxed_in": "r²SCAN", "starting_structure": "a calculated one from the Alexandria database"}, "values": {"plasma_frequency_eV": 1.66, "rms_fermi_velocity_1e5_m_per_s": 3.56, "resistivity_times_mean_free_path_1e-16_ohm_m2": 69.7, "lowest_plasma_frequency_eV": 1.56, "highest_plasma_frequency_eV": 1.86, "resistivity_times_mean_free_path_along_best_axis_1e-16_ohm_m2": 52.7, "resistivity_times_mean_free_path_along_worst_axis_1e-16_ohm_m2": 83.1}, "ground_state": {"method": "r²SCAN", "program": "dft", "energy_above_hull_meV_per_atom": 116, "magnetic_order": "none"}, "notes_on_the_results": {"notes": ["The plasma frequency is 1.56 eV in the ab plane and 1.86 along c, with a root mean square of 1.66. On their own k-mesh, these sums have 0.13 states per eV and atom at the Fermi level.", "The resistivity times λ is 83.1 × 10⁻¹⁶ Ω m² in the ab plane and 52.7 along c, with a harmonic mean of 69.7.", "The remaining notes are on the crystal's structure and ground state.", "The ground state's bands, in r²SCAN, touch or overlap only slightly, and that functional can close a real gap."]}, "run_times": {"this_property": ["r²SCAN single point with band energies, 16 runs (19 atoms, 176 k-points): from 12 s (bands at 44 k-points) to 2.2 min (bands at 922 k-points) on 16 vCPUs, summing to 13 min.", "BoltzTraP2, band interpolation and Boltzmann transport, 5 runs (19 atoms, 5 bands): from 3 s (44 irreducible k-points) to 19 s (1,834 irreducible k-points) on 4 vCPUs (AMD EPYC), summing to 33 s.", "BoltzTraP2, band interpolation and Boltzmann transport (19 atoms, 5 bands, 4,613 irreducible k-points): 81 s on 32 vCPUs (AMD EPYC).", "Together these used 4.2 vCPU-hours."]}}